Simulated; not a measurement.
{"formula": "CaCuAg", "space_group": "P2_1/c", "property": "orbital make-up of the electronic states", "method": {"name": "r²SCAN, with Löwdin's projections of the states", "program": "our DFT code", "known_error": "In our tests on 61 crystals, our DFT code and VASP agreed within 0.05 eV on a centre and 1 point on a share nine times in ten, but another choice of orbitals often changes a share by 10 to 60% of itself, and typically moves a centre by 0.1 eV, or by 0.3 for an early metal's d and 0.7 for a metal's p."}, "notes": ["Our DFT code projects the states on free atoms' orbitals, made orthogonal by Löwdin's method, and our own script averages over energy, so counts and shares are approximate.", "A shell's centre is the mean energy of the middle 80% of its filled states, over all its element's atoms, and its marks are the means around their 10% and 90% points. Its count includes its share of the bonds, so a formally empty shell has one too.", "Energies are from the Fermi level, and states are counted down to −12 eV. A shell may have gaps between its marks, so its centre is a mean and needn't be a level. Weight in a distant band can pull a mark far out, and the centre too.", "Densities of states are of both spins, and are converged to about 5%, except beside narrow peaks and in dips. Those at the Fermi level are averaged over about 0.1 eV, so beside a steep edge they take in its tail.", "The empty d shell of Ca is projected on for the shares, and not for the counts.", "The d shell of Ca is wide enough to take in part of the neighbours' states, so its weight at the Fermi level can be too high."], "caution": "Some of these results are doubtful; see the notes after them.", "structure": {"cell": {"a": 6.065, "b": 5.554, "c": 7.901, "beta": 112.29}, "sites": [["Ca", "4e", 0.194, 0.1163, 0.3757], ["Cu", "4e", 0.1803, 0.6126, 0.5256], ["Ag", "4e", 0.4044, 0.5992, 0.2967]], "relaxed_in": "r²SCAN", "starting_structure": "a calculated one from the Alexandria database"}, "values": {"filled_shells": {"Cu 3d": {"electrons_per_atom": 9.9, "centre_eV": -2.87, "lower_mark_eV": -3.7, "upper_mark_eV": -2.3}, "Ag 4d": {"electrons_per_atom": 9.9, "centre_eV": -5.14, "lower_mark_eV": -5.7, "upper_mark_eV": -4.1}}, "states_at_the_fermi_level_per_eV_per_atom": 0.43, "mean_states_per_eV_per_atom_in_ranges_from_the_fermi_level": {"−1.5 to 0 eV": 0.34, "−0.3 to 0 eV": 0.39, "0 to 0.3 eV": 0.51, "0 to 1.5 eV": 0.5}, "shares_at_the_fermi_level_percent": {"Ca 3d": 33, "Cu 3d": 5, "Ag 4d": 3, "the rest": 59}, "states_at_the_fermi_level_per_eV_per_atom_of_its_element": {"Ca 3d": 0.43, "Cu 3d": 0.068, "Ag 4d": 0.033}}, "ground_state": {"method": "r²SCAN", "program": "our DFT code", "energy_above_hull_meV_per_atom": 49, "magnetic_order": "none"}, "notes_on_the_results": {"notes": ["Within 1.5 eV of the Fermi level the density of states, per eV and atom and averaged over about 0.1 eV, is highest (0.64) at +0.95 eV. Within 1.5 eV of the Fermi level it is lowest (0.30) at −0.55 eV.", "The rest of the states lies in shells that aren't named, such as most elements' outer s, or in no orbital, as between the atoms. At the Fermi level it is so large that the named shells are a poor description. Most metals' empty p shells aren't projected on, so their neighbours' counts and shares take in part of that weight."]}, "run_times": {"this_property": ["Our DFT code, r²SCAN single point with density of states, 2 runs (12 atoms, 245 k-points, 1,296-point k-mesh for the density of states): 49 to 67 s each on 16 vCPUs (AMD EPYC).", "Of these, the runs added for the analysis of the shells (methods run: r²SCAN) used 13 vCPU-minutes.", "Of these, the runs added for the analysis of the Fermi level (methods run: r²SCAN) used 18 vCPU-minutes.", "A calculation may also rest on runs that weren't added for it."]}}